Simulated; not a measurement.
{"step": "Al(CH3)2Br* → Al(CH3)Br* + CH3*", "face": "Mo(321)", "about": "Part of a network of reactions for the thermal atomic layer deposition of Mo on itself. The slab was cut from the crystal at rev-vdW-DF2's lattice (a = 3.149 Å), and is 8.2 Å thick, with its lowest 45% of atoms held. It has narrow (110) terraces, between close-packed steps. In rev-vdW-DF2's tests of this slab with Cl, CO and an adatom, a finer k-mesh than the energies' moved an energy of adsorption by up to 0.02 eV (0.9%), a wider cell (where the site was the same) by 0.010 eV (0.5%), and more held layers by 0.007 eV (0.4%), where the percentages are of those energies' mean size.", "method": "Plane-wave PAW DFT in our DFT code. rev-vdW-DF2 made the structures and vibrations, from starts that learned potentials proposed, and r²SCAN+rVV10, optB88-vdW and RPBE are single points on those structures. optB88-vdW is close kin to rev-vdW-DF2, so their agreement shows little, and RPBE has no dispersion, so it binds large fragments too weakly. A star marks what is adsorbed. Each fragment is alone in its cell on a clean face, where a film that grows is crowded and rough. Energies are electronic, with no zero-point energy unless they say so. The slab is Mo66, with its lowest 30 atoms held, in a cell of 1.11 nm² by 25 Å, with a dipole correction. Its k-mesh is 2×2 shifted for structures and 3×3 for energies, which are extrapolated from a Gaussian smearing of 0.2 eV. Each energy had a search for lower electronic states. rev-vdW-DF2's also tested for a magnet, and the other methods have spin only where it found one. Wavenumbers are with the slab held still, so by the reduced mass the stretch of a bond to one of its atoms is too low, by up to about half where that atom is much the lighter. Reactants and products are each at their lowest found, and apart, from runs that aren't among those timed here. Free molecules and solids were relaxed in rev-vdW-DF2 too, in cells and meshes of their own, and each method has one cutoff for them and the slab. Atoms count as bonded within 1.22 times the sum of their covalent radii plus 0.1 Å, and hollows of different stacking aren't told apart.", "search": "The learned potential PET-MAD began 18 scans and 40 guesses with the bonds half made, and refined the lowest, which it also tried at 24 other places. Another learned potential climbed from 32 copies of the lowest tops. DFT tried 2 of the lowest paths, and a lower one may exist. Moves between sites and conformers are taken to be faster than the step. One calculator jumped between all these structures, which is the likely cause of any warning on its trajectory's energy.", "known_errors": ["Against 15 barriers of small molecules on Ru, Rh, Ir and NiAl, derived from measurements (three are those of functionals that match molecular beams, one of them RPBE), the mean absolute error was 0.41 eV (46% of the mean size) in rev-vdW-DF2, 0.50 (55%) in r²SCAN+rVV10, 0.35 (39%) in optB88-vdW and 0.16 (18%) in RPBE. On average rev-vdW-DF2 put the 7 from the gas 0.56 eV (77%) too low, the 5 splittings on the surface 0.29 eV (31%) too low and the 3 recombinations 0.28 eV (22%) too high. In rev-vdW-DF2, 29 differences between them of over 0.2 eV (0.87 on average) were 58% off, and 86% had the right sign. So rev-vdW-DF2 missed our pass mark (0.2 eV and 25%, with differences under 50% off and 85% right in sign). RPBE met it. Trends between faces are barely tested. No measured case had a halogen, a precursor or a large ligand, or was on Mo or a silicide.", "In all 26 whole reactions that were checked against tabulated enthalpies (of metal halides, carbonyls and RuO₄), all four methods put the way from the gaseous precursor to the film too far uphill, by a mean 1.6 to 1.9 eV a molecule (47% to 57% of the mean size). Their spread doesn't show this error, and how it's shared among the steps is unknown.", "A random 162 steps were searched again on PET-MAD alone, about three times as hard and from another seed. In rev-vdW-DF2 its top was over 0.1 eV lower (about 14% of a typical barrier) in 24, and that much higher in 11. Only 10 of the lower ones were converged saddles that lead to the products, and those were at most 0.5 eV lower.", "As a test of the program alone, VASP made r²SCAN+rVV10 single points on the same structures for 1099 steps of smaller fragments without spin. Its barriers differed from our DFT code's by a mean 0.004 eV (0.6% of their mean size), and by at most 0.03."], "outcome": "The top is a saddle that was converged on DFT's forces, with a negative curvature along its mode. DFT relaxations from its two sides gave the structures before and after it. Those could stop at 0.05 eV/Å, so either may be a shelf and no true minimum. The saddle's mode hardly changes the reacting Al–C distance, so it's mainly another motion, such as a turn, a slide or an approach to the slab.", "top_above_the_reactants_eV": {"rev-vdW-DF2": 0.04, "r²SCAN+rVV10": 0.07, "optB88-vdW": 0.02, "RPBE": -0.03, "range": "0.10 eV, of values near zero (0.05 eV without RPBE)"}, "top_above_the_free_molecule_eV": {"rev-vdW-DF2": -2.85, "r²SCAN+rVV10": -3.22, "optB88-vdW": -2.78, "RPBE": -1.57, "range": "1.65 eV, 63% of their mean size (0.44 eV without RPBE)", "signs": "agree"}, "reaction_energy_eV": {"rev-vdW-DF2": -0.49, "r²SCAN+rVV10": -0.59, "optB88-vdW": -0.4, "RPBE": -0.56, "range": "0.19 eV, 37% of their mean size (0.19 eV without RPBE)", "signs": "agree"}, "rates": {"about": "By transition-state theory, at kT/h over the highest in free energy of the top and the two sides, with no tunnelling, diffusion or count of equivalent paths. Where two fragments meet, a constant is per site, and is to be multiplied by both coverages. The adsorbate's atoms vibrate harmonically on a rigid slab, with imaginary modes and those under 50 cm⁻¹ raised to that, which understates the entropy of what is loosely bound.", "°C": [200, 300, 400], "forward": {"rev-vdW-DF2_zero_point_change_to_the_top_eV": 0.0, "rev-vdW-DF2_prefactor_over_the_top_at_300_°C_per_s": "7.0e+12", "log10_rate_constant_per_s": {"rev-vdW-DF2": [12.4, 12.5, 12.6], "r²SCAN+rVV10": [12.1, 12.3, 12.4], "optB88-vdW": [12.7, 12.7, 12.8], "RPBE": [13.0, 13.1, 13.1], "range": [0.9, 0.8, 0.7], "range_without_RPBE": [0.6, 0.4, 0.4]}}, "backward": {"rev-vdW-DF2_zero_point_change_to_the_top_eV": 0.03, "rev-vdW-DF2_prefactor_over_the_top_at_300_°C_per_s": "4.0e+12", "log10_rate_constant_per_s": {"rev-vdW-DF2": [6.6, 7.7, 8.4], "r²SCAN+rVV10": [5.2, 6.5, 7.4], "optB88-vdW": [7.8, 8.6, 9.2], "RPBE": [6.4, 7.6, 8.4], "range": [2.6, 2.1, 1.8], "range_without_RPBE": [2.6, 2.1, 1.8]}}, "from_the_gas": {"about": "Of an ideal gas that is trapped at every collision, and then either leaves or takes this step, on 15 sites a nm².", "collisions_per_site_and_s_at_10_Pa": [6900.0, 6300.0, 5800.0], "log10_chance_per_collision": {"rev-vdW-DF2": [0.0, 0.0, 0.0], "r²SCAN+rVV10": [0.0, 0.0, 0.0], "optB88-vdW": [0.0, 0.0, 0.0], "RPBE": [0.0, 0.0, 0.0], "range": [0.0, 0.0, 0.0], "range_without_RPBE": [0.0, 0.0, 0.0]}}}, "in_rev-vdW-DF2": {"apart": {"Al(CH3)2Br*": "Al to 5 Mo; Br to 2 Mo; C to 1 Mo", "Al(CH3)Br*": "Al to 6 Mo; Br to 1 Mo; C to 2 Mo", "CH3*": "C to 2 Mo"}, "along_the_path": {"before": {"eV_against_the_top_on_the_structures_mesh": -0.04, "parting_Al1–C7_Å": 2.02, "bonded": "Al to 5 Mo; Br to 2 Mo; C to 1 Mo"}, "top": {"eV_against_the_top_on_the_structures_mesh": 0.0, "parting_Al1–C7_Å": 2.0, "bonded": "Al to 5 Mo; Br to 2 Mo; C to 1 Mo"}, "after": {"eV_against_the_top_on_the_structures_mesh": -1.05, "parting_Al1–C7_Å": 3.56, "bonded": "Al to 6 Mo; Br to 3 Mo; C to 2 Mo; H to 1 Mo"}}, "at_the_top": {"bonds_to_the_slab_Å": {"Al1–Mo(s)": [2.72, 2.76, 2.8, 3.24, 3.27], "Br2–Mo(s)": [2.65, 2.7], "C3–Mo(s)": [2.59]}, "own_bonds_Å": {"Al1–Br2": 2.89, "Al1–C3": 2.04, "Al1–C7": 2.0}, "bader_charge_e": -0.32, "bader_charges_e": {"Al1": 1.72, "Br2": -0.59, "C3": -0.72, "C7": -0.7}, "work_function_eV": {"clean": 4.45, "with_it": 4.33}, "d_band_centre_of_the_bonded_atoms_when_clean_eV": -0.19, "largest_move_of_a_slab_atom_Å": 0.13, "wavenumbers_cm-1": "49i 52 78 105 125 134 141 158 167 199 237 259 492 519 569 603 619 664 1156 1193 1295 1366 1372 1376 2616 2872 2925 2943 3000 3008", "structure_Å": "Al1 0.00 0.00 1.10; Br2 -1.84 -1.85 2.34; C3 -0.63 1.79 1.86; H4 -0.79 2.78 1.33; H5 -1.64 1.58 2.25; H6 0.06 2.02 2.68; C7 1.48 -0.71 2.24; H8 1.44 -1.81 2.30; H9 2.50 -0.46 1.89; H10 1.37 -0.28 3.25; Mo(s) -0.91 -0.25 -1.45; Mo(s) 0.04 2.17 -0.61; Mo(s) 2.10 0.32 -0.73; Mo(s) -2.91 -0.99 0.07; Mo(s) -0.91 -2.96 0.06"}}, "notes": ["Past the top further bonds part, to give Al(CH3)* + CH3* + Br*, so the path doesn't end at the equation's products, and any backward rate follows only from detailed balance.", "No barrier was sought between the gas and its adsorbed state.", "In RPBE the top lies below the reactants or the products, so the barrier is only the rise to the higher of those."], "run_times": ["a search for a fragment's poses with the learned potential PET-MAD (76 atoms): 407 s on 16 vCPUs (AMD EPYC).", "a search for a step's saddles with the learned potential PET-MAD (76 atoms): 1,170 s on 16 vCPUs (AMD EPYC).", "rev-vdW-DF2 search for a saddle and its ends in our DFT code, with the learned potential PET-MAD choosing the steps, 2 runs (76 atoms): 589 to 1,243 s each on 16 vCPUs (Intel Xeon).", "rev-vdW-DF2 relaxation of a slab in our DFT code (66 atoms): 29 s on 16 vCPUs (AMD EPYC).", "rev-vdW-DF2 single point on a slab in our DFT code, with a search for lower electronic states, 3 runs (66 to 76 atoms): 16 to 321 s each on 16 vCPUs (AMD EPYC).", "r²SCAN+rVV10 single point on a slab in our DFT code, with a search for lower electronic states, 2 runs (66 to 76 atoms): 117 to 355 s each on 16 vCPUs (AMD EPYC, Intel Xeon).", "optB88-vdW single point on a slab in our DFT code, with a search for lower electronic states, 2 runs (66 to 76 atoms): 36 to 115 s each on 16 vCPUs (AMD EPYC, Intel Xeon).", "RPBE single point on a slab in our DFT code, with a search for lower electronic states, 2 runs (66 to 76 atoms): 34 to 109 s each on 16 vCPUs (AMD EPYC, Intel Xeon).", "searches for saddles and their ends with a learned potential, and not DFT (76 atoms): 29 s on one shared H100.", "rev-vdW-DF2 force constants of an adsorbate by finite differences in our DFT code, 2 runs (76 atoms): 627 to 1,162 s each on 16 vCPUs (AMD EPYC, Intel Xeon)."]}